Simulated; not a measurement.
{"formula": "Zr5CoSb3", "space_group": "P6_3/mcm", "property": "magnetocrystalline anisotropy and orbital moments", "method": {"name": "r²SCAN with spin–orbit coupling, in the projected form, by second variation, summed by tetrahedra, without the spins' canting", "program": "dft", "known_error": "On 20 ferromagnetic metals in our tests, given their measured structures and orders, it had the measured easy direction for 16 and the anisotropy constant within a factor of two for 10, but another order can reverse its sign. r²SCAN has no unique form for spins that can tilt. On 60 random magnets with small cells, in the DFT code but with smearing, older PAW data and coarser k-meshes, the spin–orbit part in its multicollinear form, which we trust less, differed from the projected form's by a median of 21%, and had the other sign for 6."}, "notes": ["The anisotropy is for 0 K, and includes the dipolar energy. We haven't tested the orbital moments against measurements.", "An element's sites are numbered as they come in the structure.", "The remaining notes are on the crystal's structure and ground state.", "r²SCAN puts the magnetic metals Cr, Fe and Co too low in energy beside many of their compounds, so one that has been made can seem unstable, most of all where that element is among its competing phases.", "r²SCAN can give a metal moments that are too large, or that the real one lacks, and can choose the wrong order."], "values": {"anisotropy_constant_MJ_per_m3": -0.18, "anisotropy_energy_meV_per_magnetic_atom": -0.21, "easy_plane_at_right_angles_to": "c", "direction_is_clear_of_the_k_point_error": true, "orbital_moments_μB": {"spins along c": {"Zr1": 0.0, "Co": 0.066}, "spins along a": {"Zr1": -0.003, "Co": 0.06}}}, "structure": {"cell": {"a": 8.632, "c": 5.774}, "sites": [["Zr", "4d", "1/3", "2/3", 0], ["Zr", "6g", 0.2537, 0, 0.25], ["Co", "2b", 0, 0, 0], ["Sb", "6g", 0.6097, 0, 0.25]], "relaxed_in": "r²SCAN", "starting_structure": "a calculated one from the Materials Project"}, "ground_state": {"method": "r²SCAN", "program": "dft", "energy_above_hull_meV_per_atom": 17, "magnetic_order": "antiferromagnetic"}, "notes_on_the_results": {"notes": ["In the calculated order, spins are opposed in all of the Co–Co pairs at 2.89 Å. The real crystal's pattern can be another.", "Spin–orbit coupling is added to the collinear state by second variation. In r²SCAN the spin moments within atomic spheres are Zr1 ±0.09, Co ±1.40 μB.", "The spins lie in the plane at right angles to c. Along c they cost 0.213 meV per magnetic atom more, so K = −0.183 MJ/m³, to within about 0.016 from the k-points and how they are summed.", "In meV per magnetic atom, the energy along a less that along c is made of −0.183 from spin–orbit coupling in second variation with smearing, −0.022 from removing the smearing and −0.008 from the dipolar fields between the atoms (without a sample's shape). Half the change in each element's spin–orbit energy is Zr −0.098, Co −0.075, Sb +0.010. That splits what two elements cause together equally between them, and would add up to the first part if second order were exact.", "Orbital moments are means over a site's atoms, projected on orthogonalised (Löwdin) atomic orbitals, in second variation, and positive where parallel to the atom's spin.", "The dipolar part is summed over the spin density of the run without spin–orbit coupling. It leaves out each atom's field on itself, taking an atom to be all the points that lie nearest to it. With touching spheres as the atoms, it would be −0.006 meV per magnetic atom, in place of −0.008.", "In its projected form, r²SCAN sees the spin density only along the direction that is being tested, so a tilt of the spins away from that direction has no exchange field. Symmetry lets the spins cant when they lie along some of these directions. The projected form leaves out the energy of that canting, which can exceed the whole anisotropy, and reverse its sign.", "The finest k-mesh has 1,400 points. The directions' energies are summed on it by tetrahedra, which have no smearing but converge more slowly with the k-mesh. The density, the spin and orbital moments and the elements' shares have a Gaussian smearing of 0.1 eV. The PAW data and the cutoff, of 561 eV, are the defaults of the DFT code."]}, "run_times": {"this_property": ["r²SCAN single point (18 atoms, 175 k-points, spin-polarised): 48 s on 8 vCPUs (Intel Xeon).", "NumPy and SciPy, dipolar sum over the spin density: 15 s on 8 vCPUs (Intel Xeon).", "r²SCAN single point with force-theorem magnetic anisotropy, continued from the converged state (18 atoms, 175 k-points, 1,400-point k-mesh for the non-self-consistent bands, spin-polarised): 6.4 min on 8 vCPUs (Intel Xeon).", "Together these used 59 vCPU-minutes."]}}